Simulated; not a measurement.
{"fragment": "CH3NCHC(CH2)O", "formula": "C4H6NO", "face": "δ-Ni₂Si(100)", "about": "Part of a network of reactions for the thermal atomic layer deposition of Ni2Si on itself. The slab was cut from the crystal at rev-vdW-DF2's lattice (a = 5.016, b = 3.715, c = 7.040 Å), and is 6.9 Å thick, with its lowest 44% of atoms held and Ni outermost. In rev-vdW-DF2 it had the lowest surface energy, by only 1 to 3%, of 57 endings of 9 low-index faces that aren't polar, each in its smallest cell, at chemical potentials midway between those of the film's equilibria with its two neighbouring solids. In rev-vdW-DF2's tests of this slab with Cl, CO and an adatom, a finer k-mesh than the energies' moved an energy of adsorption by up to 0.007 eV (0.5%), a wider cell (where the site was the same) by 0.009 eV (0.7%), and more held layers by 0.07 eV (5.0%), where the percentages are of those energies' mean size. The film is taken to be this form of the crystal, though it may grow in another, or be amorphous.", "method": "Plane-wave PAW DFT. rev-vdW-DF2 made the structures and vibrations, from starts that learned potentials proposed, and r²SCAN+rVV10, optB88-vdW and RPBE are single points on those structures. optB88-vdW is close kin to rev-vdW-DF2, so their agreement shows little, and RPBE has no dispersion, so it binds large fragments too weakly. A star marks what is adsorbed. Each fragment is alone in its cell on a clean face, where a film that grows is crowded and rough. Energies are electronic, with no zero-point energy unless they say so. The slab is Ni48Si24, with its lowest 32 atoms held, in a cell of 1.05 nm² by 25 Å, with a dipole correction. Its k-mesh is 2×2 shifted for structures and 3×3 for energies, which are extrapolated from a Gaussian smearing of 0.2 eV. Each energy had a search for lower electronic states. rev-vdW-DF2's also tested for a magnet, and the other methods have spin only where it found one. Free molecules and solids were relaxed in rev-vdW-DF2 too, in cells and meshes of their own, and each method has one cutoff for them and the slab. Atoms count as bonded within 1.22 times the sum of their covalent radii plus 0.1 Å, and hollows of different stacking aren't told apart. Wavenumbers are with the slab held still, so by the reduced mass the stretch of a bond to one of its atoms is too low, by up to about half where that atom is much the lighter.", "search": "The learned potential PET-MAD relaxed 112 starts, which were made by docking it at random sites. It then tried 96 changes to the lowest. Another learned potential relaxed 144 more starts. DFT relaxed 5 of the proposed structures.", "known_errors": ["Against 9 binding energies of H, O and small molecules on Ru, Rh and Ir, derived from measurements, the mean absolute error was 0.33 eV (29% of the mean size) in rev-vdW-DF2, 0.49 (43%) in r²SCAN+rVV10, 0.33 (29%) in optB88-vdW and 0.29 (25%) in RPBE. In rev-vdW-DF2, all of them were too strong. RPBE's error is mostly that of NH₃ and two alkanes, which it binds too weakly or not at all. In rev-vdW-DF2, 7 differences between them of over 0.2 eV (0.61 on average) were 25% off, and 100% had the right sign. So rev-vdW-DF2 missed our pass mark (0.2 eV and 25%, with differences under 50% off and 85% right in sign). Trends between faces are barely tested. No measured case had a halogen, a precursor or a large ligand, or was on Mo or a compound.", "A random 75 early fragments were searched again, about three times as hard and from another seed. In rev-vdW-DF2 that found a state over 0.1 eV lower (3% of a mean formation energy) in 6 of them, by at most 0.8 eV. The larger ones among them had had about 50 to 65 starts on PET-MAD, where later ones have 112."], "formation_energy_eV": {"reaction": "4 CH4(g) + H2O(g) + NH3(g) → CH3NCHC(CH2)O* + 7.5 H2(g)", "rev-vdW-DF2": 3.72, "r²SCAN+rVV10": 4.13, "optB88-vdW": 3.66, "RPBE": 5.91, "range": "2.25 eV, 52% of their mean size (0.47 eV without RPBE)", "signs": "agree"}, "in_rev-vdW-DF2": {"bonded": "C to 1 Ni (×3); O to 1 Si; N to 1 Ni and 1 Si", "bonds_to_the_slab_Å": {"C1–Ni(s)": [2.03], "C4–Ni(s)": [2.08], "O5–Si(s)": [1.74], "C6–Ni(s)": [2.04], "N8–Si(s)": [1.9], "N8–Ni(s)": [2.0]}, "own_bonds_Å": {"C1–C4": 1.41, "C4–O5": 1.39, "C4–C6": 1.48, "C6–N8": 1.4, "N8–C9": 1.48}, "bader_charge_e": -1.43, "bader_charges_e": {"C1": -0.12, "C4": 0.44, "O5": -1.29, "C6": 0.29, "N8": -1.3, "C9": 0.31}, "work_function_eV": {"clean": 4.95, "with_it": 4.23}, "d_band_centre_of_the_bonded_atoms_when_clean_eV": -1.33, "largest_move_of_a_slab_atom_Å": 0.35, "poses_and_their_eV_above_it_on_the_structures_mesh": [["C to 1 Ni (×3); O to 1 Si; N to 1 Ni and 1 Si", 0.0], ["C to 1 Ni (×2); O to 1 Si; N to 1 Ni", 0.08], ["C to 1 Ni (×2); O to 1 Ni and 1 Si; N to 1 Ni", 0.26], ["C to 1 Ni (×3); O to 1 Ni; N to 2 Ni", 0.39], ["C to 1 Ni (×2); O to 1 Ni; N to 2 Ni", 0.4]], "structure_Å": "C1 0.00 0.00 2.05; H2 0.44 -0.96 2.32; H3 0.37 0.88 2.57; C4 -1.30 0.01 1.52; O5 -1.91 -1.18 1.14; C6 -2.17 1.20 1.63; H7 -1.99 1.81 2.52; N8 -3.49 1.24 1.17; C9 -4.50 1.74 2.12; H10 -5.42 1.99 1.58; H11 -4.72 0.94 2.85; H12 -4.14 2.63 2.65; Ni(s) 0.14 0.25 0.04; Si(s) -1.53 -1.53 -0.52; Ni(s) -2.40 2.49 0.06; Si(s) -4.00 0.82 -0.61"}, "run_times": ["a search for a fragment's poses with the learned potential PET-MAD (84 atoms): 559 s on 16 vCPUs (AMD EPYC).", "relaxations with a learned potential, and not DFT (84 atoms): 29 s on one shared H100.", "rev-vdW-DF2 relaxation of a slab, 6 runs (72 to 84 atoms): 23 to 172 s each on 16 vCPUs (AMD EPYC, Intel Xeon).", "rev-vdW-DF2 single point on a slab, with a search for lower electronic states, 4 runs (72 to 84 atoms): 17 to 1,282 s each on 16 vCPUs (AMD EPYC, Intel Xeon).", "r²SCAN+rVV10 single point on a slab, with a search for lower electronic states, 2 runs (72 to 84 atoms): 100 to 165 s each on 16 vCPUs (AMD EPYC).", "optB88-vdW single point on a slab, with a search for lower electronic states, 2 runs (72 to 84 atoms): 37 to 58 s each on 16 vCPUs (AMD EPYC).", "RPBE single point on a slab, with a search for lower electronic states, 2 runs (72 to 84 atoms): 30 to 108 s each on 16 vCPUs (AMD EPYC).", "rev-vdW-DF2 force constants of an adsorbate by finite differences in the DFT code, 2 runs (84 atoms): 470 to 603 s each on 16 vCPUs (AMD EPYC)."]}